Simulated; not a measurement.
{"formula": "BiCu3O4", "space_group": "Pm-3n", "property": "optical response and colour of a metal", "method": {"name": "r²SCAN+U (U = 3 eV on Cu)", "program": "dft", "known_error": "In our tests on 21 metals, its reflectance near 633 nm missed the measured one by 4 percentage points in the median, but by 19 to 28 in copper, TiN and AuAl₂, and in an earlier test by 38 in VN."}, "notes": ["The spectrum is that of independent particles, without local fields or spin–orbit coupling. The free electrons' damping isn't calculated, but taken as 0.1 eV. The transitions between bands are smeared by 0.1 eV, and their lifetimes, which would smooth peaks and dips, are left out.", "A reflectance is a flat surface's at normal incidence, and the colour is that of its mirror reflection in daylight. They and ε are means over polarisations. The film is free-standing and has that mean ε, and the sunlight is AM1.5G. The sphere is far smaller than the wavelength, and a value for a range is a mean over photon energy.", "r²SCAN+U puts the filled d bands of Cu too high, so any transitions from them begin too low, in a true metal by some tenths of an eV. These are the figures of the magnetic order that is given, and can change much with that order. The plasma energy and colour can be far off if the moments are false.", "The lowest plasmon is taken as the first energy at which ε₁ rises through zero with an ε₂ under 2, or under 5 if that zero is sharp. The strongest peak of energy loss can lie far higher.", "The remaining notes are on the crystal's structure and ground state.", "r²SCAN+U can choose the wrong magnetic order, or give one to a crystal that really has none."], "caution": "The crystal's structure or ground state is in some doubt; see the notes after the results.", "structure": {"cell": {"a": 5.711}, "sites": [["Bi", "2a", 0, 0, 0], ["Cu", "6c", 0.25, 0, 0.5], ["O", "8e", 0.25, 0.25, 0.25]], "relaxed_in": "r²SCAN+U (U = 3 eV on Cu)", "starting_structure": "a calculated one from the Alexandria database"}, "values": {"unscreened_plasma_energy_of_free_electrons_eV": 1.94, "lowest_plasmon_eV": 1.1, "interband_onset_eV": null, "width_of_clear_window_above_plasmon_eV": 0.0, "reflectance_percent": {"450 nm": 28, "550 nm": 23, "633 nm": 19, "650 nm": 19}, "permittivity_at_633_nm": {"ε1": 6.6, "ε2": 0.27}, "interband_ε2": {"0.5 eV": 16, "0.75 eV": 4.1, "1 eV": 2.0, "1.25 eV": 0.9, "1.5 eV": 0.37, "2 eV": 0.28, "3 eV": 4.5, "5 eV": 6.7}, "colour_CIELAB": {"L*": 55, "a*": -3, "b*": -8, "C*": 8}, "sunlight_absorbed_by_an_opaque_piece_percent": 75, "daylight_through_a_10_nm_film_percent": 79, "absorption_of_a_small_sphere_in_water_um2_per_um3": {"400 to 700 nm": 3.6, "700 to 1350 nm": 7.5}, "mean_interband_ε2_from_800_to_2500_nm": 3.1}, "ground_state": {"method": "r²SCAN+U", "program": "dft", "energy_above_hull_meV_per_atom": 136, "magnetic_order": "ferromagnetic", "kind_of_order_is_decided_in_this_method": false}, "notes_on_the_results": {"notes": ["With the transitions between bands, the lowest plasmon lies at 1.10 eV, where the mean ε₁ rises through zero and ε₂, with the free electrons' part, is 1.6.", "Up to 8 eV, the mean ε₂ of the transitions between bands has local peaks of 7.7 at 4.0 eV and 6.9 at 6.7 eV. It is already over 1 at 0.3 eV, the lowest energy that is looked at, so no onset is given. But it falls under 1 higher up. Counting only energies below 5 eV, it stays there longest from 1.17 eV, and that stretch ends at 2.31 eV. It is over 1 at the plasmon, so no clear window, in which it would stay under 1, opens there.", "Between 0.5 and 5 eV, a small sphere of it in water absorbs with its most prominent peak at 0.95 eV, where its cross-section for each volume is 30 μm² per μm³ and ε is −2.3 + 2.9i. The sphere's plasmon needs ε₁ near −3.5 and a small ε₂.", "The remaining notes are on the crystal's structure and ground state.", "The magnetic order is undecided, since the lowest states are too close to rank with confidence.", "The crystal comes out as a metal with its U, which suits insulators: a U favours moments, and an order of charges or orbitals that would open a gap can be missed."]}, "run_times": {"this_property": ["r²SCAN+U single point with independent-particle optics (16 atoms, 500 k-points, 159 bands, k·p interpolation between the k-points, spin-polarised): 1.8 min on 4 vCPUs (AMD EPYC)."]}}